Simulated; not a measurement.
{"series": "Mg on Nb's site in different crystals", "what_changes": "the host, in order of its band gap", "about": "These values are gathered from the members' own records, and the series may have further members that aren't given here. A pair of members is compared in the methods that have both. The methods disagree on it if two put it in opposite orders, each by more than any stated margin, and it's otherwise too close to tell if one is within that margin. Signs are counted likewise. A percentage is null where the mean size is within the margin. Agreement between methods doesn't show that they're right.", "quantities": [{"quantity": "formation energy from the elements at 0 K, with the Fermi level in mid-gap, in eV", "methods_and_checks": ["The guest comes from its element at 0 K, and any atom that it replaces returns to its own, so no compound limits their chemical potentials. The Fermi level is in the middle of HSE06's gap, and each method has its own lowest charge there. The elements have r²SCAN's structures and magnetic orders in each method, but for weak moments and moves worth under 0.05 eV, and any change that r²SCAN found in a larger supercell is added in each. Unless it's noted otherwise, the r²SCAN and rev-vdW-DF2 values are VASP's, shifted by our DFT code's difference from it on single points in r²SCAN. The HSE06 value comes from the same code and supercells as its levels, with no dispersion forces. The rev-vdW-DF2 value comes from single points in VASP on r²SCAN's structures and spins, at each charge within 0.5 eV of the lowest in r²SCAN. HSE06's and rev-vdW-DF2's formation energies haven't been checked against measurements."], "members": [{"member": "Nb2O5 (C2/c)", "note": "The shift of VASP's values is 0.47 eV upwards.", "r²SCAN": 4.92, "rev-vdW-DF2": 4.48}, {"member": "LiNbO3 (R3c)", "note": "HSE06's value rests on elemental Nb, and a hybrid is poorly suited to a metal with partly filled d bands. The shift of VASP's values is 0.66 eV upwards.", "r²SCAN": 4.79, "HSE06": 4.89, "rev-vdW-DF2": 4.38}], "agreement": {"margin": 0.1, "all methods": {"on_each_member's_sign": {"agree": 2, "disagree": 0}, "on_each_pair's_order": {"agree": 0, "disagree": 0, "too_close_to_tell": 1}}, "rev-vdW-DF2 against r²SCAN": {"on_each_member's_sign": {"agree": 2, "disagree": 0}, "on_each_pair's_order": {"agree": 0, "disagree": 0, "too_close_to_tell": 1}, "mean_difference": -0.425, "mean_absolute_difference_as_percent_of_the_mean_size": 8.8, "mean_absolute_difference_in_changes_between_members_as_percent_of_their_mean_size": 23.1}}}]}